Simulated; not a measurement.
{"subject": "A step of wet etching: the Si–O bond of Si((CH₂)₃NH₂)(OH)₂–OSiH₃, attacked in water by HF₂⁻, with 3 further water molecules", "context": "The cluster is a free molecule that stands for one site of a low-k film or a silane's monolayer, with no lattice to hold it. The etchant is met in buffered and dilute HF. Clusters and etchants are crossed systematically, so this needn't be a workable etch, and one step's rate isn't a film's etch rate.", "cluster_smiles": "NCCC[Si:1](O)(O)[O:2][SiH3]", "etchant_smiles": "[F-:3].F", "numbered_atoms": "1 is the centre, 2 leaves it, and 3 or an atom like it attacks. Protons on N, O, S and halogens are free to move, so the names are of the starting forms.", "total_charge": -1, "method": {"search": "A learned potential (OrbMol-v2), with a correction for the solvent that we fitted to DFT, searched at random for the complexes, intermediates and saddles, with protons passing directly or by way of the other molecules. It kept only paths on which the named etchant breaks the named bond, though a water may bind the centre too, and which leave the cluster's other bonds whole. So an attack by another of the molecules, on another bond or on a capping group may be faster. Most of that search ran on a quicker network that we taught to copy the potential, which then refined the lowest. All structures are closed shells, so no path by way of radicals, or of the solid's own electrons and holes, was searched.", "structures_and_vibrations": "B3LYP-D4 in PySCF, in a C-PCM continuum of water with SMD's radii (but at least 2 Å for metals), then converged the lowest candidates, followed each saddle downhill to both its ends by relaxations in short steps, and gave the vibrations, by differences of its forces. Its basis is def2-SVP on H to F, and def2-TZVP on heavier atoms without the main groups' f functions, with diffuse functions on N, chalcogens and halogens. Every structure, vibration and energy here is from DFT or beyond. ", "energies": "Final energies are single points by PySCF, in the def2-TZVPD basis with density fitting, in SMD's continuum of water at 25 °C, with SMD18's radii for Br and I and at least 2 Å for each metal. Elements past Kr have def2's scalar-relativistic core potentials, and there is no other relativity, no spin–orbit coupling and no counterpoise correction. The second continuum is C-PCM, with 1.2 times the van der Waals radii (1.32 Å for H, and at least 2.4 Å for metals) and no surface tensions. The values in a vacuum are on the same structures. There most ions with two or more negative charges don't bind their last electrons, which only the basis holds in. CCSD(T) is a composite estimate of its basis limit in a vacuum, with ωB97M-V's solvation energy added: Hartree–Fock in quadruple zeta, MP2's correlation extrapolated from triple and quadruple zeta (both by PySCF), and Psi4's DLPNO-CCSD(T) less its local MP2 in triple zeta, with its normal cut-offs, but for a tight one on pairs and looser ones on triples. The bases are jun-cc-pV(n+d)Z for H, B to F and Al to Cl, cc-pwCVnZ for the d block, and aug-cc-pwCVnZ less its highest diffuse shell for the heavier p block, with core potentials from Cu on. The d block's outer cores and the heavier p block's d shells are correlated, and other cores are frozen. On 14 small reactions of ours, the local approximation was 0.014 eV (0.6% of their mean size) from canonical CCSD(T) on average, and at most 0.04 eV (3%), and bound every complex a little too weakly.", "charges_and_bond_orders": "Charges, Wiberg's bond orders (both in intrinsic atomic orbitals) and frontier levels are ωB97M-V's in SMD. Atoms are numbered by their lines in that point's own structure, and angles are in degrees.", "free_energies": "A free energy adds to each method's energy the zero-point and thermal terms of a rigid rotor and harmonic oscillator, with Grimme's free-rotor entropy for soft modes, at 1 mol/L. Each state is the lowest arrangement that was found for it, with no symmetry number or entropy of conformers, so values are for one bond. Changes of conformer and of hydrogen bonds, the moves of protons away from an intermediate's centre or within the reactants' and products' complexes, and a metal's uptake of water are all taken to be fast.", "barriers_and_rates": "The barrier is the largest rise in free energy along the path, from the separate reactants, their complex, or any intermediate that is reached before that rise's top. B3LYP-D4, with estimated thermal terms, judges which minima off the path are so reached. But where such a minimum seemed deep enough to raise the barrier, and its way in lay within about 30 kJ/mol of that top, ωB97M-V at 25 °C settles it for all methods. Every method's barrier is along the path that is lowest by ωB97M-V, which needn't be its own lowest. Rates are Eyring's, with no tunnelling or recrossing. The continuum is that of pure water at 25 °C at every temperature, which is a rough stand-in for a hot or concentrated bath, and its own entropy is counted in the energy. Bringing molecules together costs a gas's entropy here, so a barrier from the separate reactants probably grows too fast with temperature, by roughly 15 kJ/mol in 100 K, and these rates give no reliable activation energy."}, "known_errors": "These calculations missed their check against measurements, in every method. On 31 measured rates of molecules in water, ωB97M-V's barriers are 13 kJ/mol (17%) off on average, which is over a hundredfold in rate. It orders 49 of 53 clearly different pairs of molecules' rates rightly, but its differences are about as far off as the measured ones are large. Against 19 etch rates of Si, Ge and their compounds, each taken as one site's barrier, it's 27 kJ/mol (30%) off, and orders only 16 of 21 clear pairs rightly, so it doesn't predict selectivities. Its 22 activation energies are 30 kJ/mol (51%) too low on average. No molecule tested an oxidation, fluoride's attack on Si, or any bond of Si or Ge but Si–O, and nothing tested HfO₂, ZrO₂, a low-k film or any III–V compound but AlN. For Si–O bonds, ωB97M-V's barriers are 13 kJ/mol (19%) too high on average for four methylsiloxanes with H₃O⁺ and OH⁻, but 30 (30%) too low against six etch rates of silica. In our own tests, three new searches in place of the one, with an earlier and less thorough way of following them up, moved 102 barriers by 4 kJ/mol (6%) on average, 13 of them by over 10, and by at most 26. Converging and vibrating the structures again in a triple-zeta basis on every atom moved 21 smaller cases' barriers by 1.2 kJ/mol (1.4%) on average, and by at most 4. The forces leave out the grid's response. Adding it, on a finer grid, moved 34 structures' free energies by 0.3 kJ/mol on average (0.4% of a typical barrier), and by at most 3.", "separate_reactants": {"about": "The zero of every level is the cluster alone at 1 mol/L, and the etchant together with its waters at 1 mol/L, each in the continuum. The etchant's waters are arranged as in a further search, for forms with fewer hydrogen bonds, whose softer vibrations lower the free energy. ", "cluster": {"centre": "Si5", "centre's_charge": 1.84, "centre's_neighbours": [{"atoms": "Si5–O8", "group": "O(Si), which leaves", "length_ang": 1.643, "bond_order": 0.7, "charge": -1.02, "hydrogen_bonds_accepted": 0}, {"atoms": "Si5–C4", "group": "CH₂(C)", "length_ang": 1.858, "bond_order": 0.76, "charge": -0.76, "angle_from_the_leaving_atom": 109}, {"atoms": "Si5–O6", "group": "OH", "length_ang": 1.652, "bond_order": 0.75, "charge": -0.91, "hydrogen_bonds_accepted": 0, "angle_from_the_leaving_atom": 103}, {"atoms": "Si5–O7", "group": "OH", "length_ang": 1.636, "bond_order": 0.78, "charge": -0.97, "hydrogen_bonds_accepted": 0, "angle_from_the_leaving_atom": 111}], "highest_filled_eV": -9.745, "lowest_empty_eV": 0.86}, "etchant_with_its_waters": {"molecules": "HF₂⁻ + 3 H₂O", "highest_filled_eV": -11.33, "imaginary_modes_counted_as_real_per_cm": ["52i"]}}, "mechanism": "associative: the centre takes a new group, and the bond breaks afterwards", "lowest_path_found": [{"point": "the reactants' complex", "molecules": "Si₂C₃H₁₄NO₃⁺ + 2 F⁻ + 3 H₂O", "free_energy_at_25_C_kJ_per_mol": {"ωB97M-V": 1.2, "PBE0-D3(BJ)": 2.2, "r²SCAN-D4": -9.1, "LC-ωPBE-D3(BJ)": 5.5, "ωB97M-V in C-PCM": 6.7}, "energy_without_thermal_terms_by_ωB97M-V_kJ_per_mol": -92.5, "centre": "Si5", "centre's_charge": 1.82, "centre's_neighbours": [{"atoms": "Si5–O8", "group": "O(Si), which leaves", "length_ang": 1.645, "bond_order": 0.71, "charge": -1.02, "hydrogen_bonds_accepted": 0}, {"atoms": "Si5–C4", "group": "CH₂(C)", "length_ang": 1.86, "bond_order": 0.75, "charge": -0.76, "angle_from_the_leaving_atom": 111}, {"atoms": "Si5–O6", "group": "OH", "length_ang": 1.635, "bond_order": 0.79, "charge": -0.96, "hydrogen_bonds_accepted": 0, "angle_from_the_leaving_atom": 106}, {"atoms": "Si5–O7", "group": "OH", "length_ang": 1.644, "bond_order": 0.75, "charge": -0.95, "hydrogen_bonds_accepted": 0, "angle_from_the_leaving_atom": 105}]}, {"point": "saddle 1", "what": "Between the two ends of its descents, Si5–F10 forms.", "unstable_mode_per_cm": "155i", "that_mode_mostly_changes": ["Si5–F10"], "free_energy_at_25_C_kJ_per_mol": {"ωB97M-V": 36.0, "PBE0-D3(BJ)": 44.3, "r²SCAN-D4": 32.7, "LC-ωPBE-D3(BJ)": 43.9, "ωB97M-V in C-PCM": 38.5}, "energy_without_thermal_terms_by_ωB97M-V_kJ_per_mol": -59.1, "centre": "Si5", "centre's_charge": 1.79, "centre's_neighbours": [{"atoms": "Si5–O8", "group": "O(Si), which leaves", "length_ang": 1.684, "bond_order": 0.63, "charge": -1.03, "hydrogen_bonds_accepted": 0}, {"atoms": "Si5–C4", "group": "CH₂(C)", "length_ang": 1.876, "bond_order": 0.76, "charge": -0.74, "angle_from_the_leaving_atom": 101}, {"atoms": "Si5–O6", "group": "OH", "length_ang": 1.667, "bond_order": 0.73, "charge": -0.92, "hydrogen_bonds_accepted": 0, "angle_from_the_leaving_atom": 97}, {"atoms": "Si5–O7", "group": "OH", "length_ang": 1.676, "bond_order": 0.69, "charge": -0.89, "hydrogen_bonds_accepted": 1, "angle_from_the_leaving_atom": 97}, {"atoms": "Si5–F10", "group": "F", "length_ang": 2.216, "bond_order": 0.21, "charge": -0.72, "hydrogen_bonds_accepted": 1, "angle_from_the_leaving_atom": 173}]}, {"point": "intermediate 1", "what": "an adduct", "molecules": "Si₂C₃H₁₄NO₃F + F⁻ + 3 H₂O", "free_energy_at_25_C_kJ_per_mol": {"ωB97M-V": 23.3, "PBE0-D3(BJ)": 30.7, "r²SCAN-D4": 20.1, "LC-ωPBE-D3(BJ)": 30.5, "ωB97M-V in C-PCM": 26.1}, "energy_without_thermal_terms_by_ωB97M-V_kJ_per_mol": -66.8, "centre": "Si5", "centre's_charge": 1.8, "centre's_neighbours": [{"atoms": "Si5–O8", "group": "O(Si), which leaves", "length_ang": 1.809, "bond_order": 0.48, "charge": -1.03, "hydrogen_bonds_accepted": 1}, {"atoms": "Si5–C4", "group": "CH₂(C)", "length_ang": 1.895, "bond_order": 0.73, "charge": -0.73, "angle_from_the_leaving_atom": 93}, {"atoms": "Si5–O6", "group": "OH", "length_ang": 1.694, "bond_order": 0.69, "charge": -0.91, "hydrogen_bonds_accepted": 0, "angle_from_the_leaving_atom": 89}, {"atoms": "Si5–O7", "group": "OH", "length_ang": 1.689, "bond_order": 0.69, "charge": -0.9, "hydrogen_bonds_accepted": 1, "angle_from_the_leaving_atom": 91}, {"atoms": "Si5–F10", "group": "F", "length_ang": 1.767, "bond_order": 0.45, "charge": -0.68, "hydrogen_bonds_accepted": 0, "angle_from_the_leaving_atom": 175}], "imaginary_modes_counted_as_real_per_cm": ["17i"]}, {"point": "saddle 2", "what": "Between the two ends of its descents, Si5–O8 breaks.", "unstable_mode_per_cm": "168i", "that_mode_mostly_changes": ["Si5–O8"], "free_energy_at_25_C_kJ_per_mol": {"ωB97M-V": 52.8, "PBE0-D3(BJ)": 54.4, "r²SCAN-D4": 44.1, "LC-ωPBE-D3(BJ)": 60.5, "ωB97M-V in C-PCM": 51.9}, "energy_without_thermal_terms_by_ωB97M-V_kJ_per_mol": -41.9, "centre": "Si5", "centre's_charge": 1.83, "centre's_neighbours": [{"atoms": "Si5–O8", "group": "O(Si), which leaves", "length_ang": 2.314, "bond_order": 0.22, "charge": -1.05, "hydrogen_bonds_accepted": 2}, {"atoms": "Si5–C4", "group": "CH₂(C)", "length_ang": 1.872, "bond_order": 0.77, "charge": -0.74, "angle_from_the_leaving_atom": 86}, {"atoms": "Si5–O6", "group": "OH", "length_ang": 1.658, "bond_order": 0.74, "charge": -0.9, "hydrogen_bonds_accepted": 0, "angle_from_the_leaving_atom": 84}, {"atoms": "Si5–O7", "group": "OH", "length_ang": 1.651, "bond_order": 0.74, "charge": -0.89, "hydrogen_bonds_accepted": 1, "angle_from_the_leaving_atom": 83}, {"atoms": "Si5–F10", "group": "F", "length_ang": 1.673, "bond_order": 0.54, "charge": -0.64, "hydrogen_bonds_accepted": 0, "angle_from_the_leaving_atom": 176}]}, {"point": "the products' complex", "molecules": "SiC₃H₁₁NO₂F⁺ + SiH₃O⁻ + F⁻ + 3 H₂O", "free_energy_at_25_C_kJ_per_mol": {"ωB97M-V": 21.8, "PBE0-D3(BJ)": 13.9, "r²SCAN-D4": 5.2, "LC-ωPBE-D3(BJ)": 26.4, "ωB97M-V in C-PCM": 18.6}, "energy_without_thermal_terms_by_ωB97M-V_kJ_per_mol": -66.2, "centre": "Si5", "centre's_charge": 1.87, "centre's_neighbours": [{"atoms": "Si5–O8", "group": "O(Si), which leaves", "length_ang": 3.573, "bond_order": 0, "charge": -1.04, "hydrogen_bonds_accepted": 3}, {"atoms": "Si5–C4", "group": "CH₂(C)", "length_ang": 1.867, "bond_order": 0.76, "charge": -0.77}, {"atoms": "Si5–O6", "group": "OH", "length_ang": 1.632, "bond_order": 0.78, "charge": -0.96, "hydrogen_bonds_accepted": 0}, {"atoms": "Si5–O7", "group": "OH", "length_ang": 1.622, "bond_order": 0.82, "charge": -0.96, "hydrogen_bonds_accepted": 0}, {"atoms": "Si5–F10", "group": "F", "length_ang": 1.63, "bond_order": 0.6, "charge": -0.6, "hydrogen_bonds_accepted": 0}]}], "barrier": {"at_25_C_kJ_per_mol": {"ωB97M-V": 52.8, "PBE0-D3(BJ)": 54.4, "r²SCAN-D4": 53.2, "LC-ωPBE-D3(BJ)": 60.5, "ωB97M-V in C-PCM": 51.9}, "range_over_the_methods_kJ_per_mol": 8.6, "that_range_as_percent_of_ωB97M-V's_barrier": 16, "by_ωB97M-V_it_runs": "from the separate reactants to saddle 2", "its_parts_by_ωB97M-V_kJ_per_mol": {"energy_in_a_vacuum": -53.6, "the_continuum": 11.6, "zero_point_energy": 25.2, "thermal_enthalpy": -8.4, "minus_T_times_entropy": 77.9}, "the_same_rise_by_the_structures'_B3LYP-D4_kJ_per_mol": 58.3}, "rates": [{"celsius": 25, "barrier_by_ωB97M-V_kJ_per_mol": 52.8, "log10_of_the_rate_per_second_with_1_mol_per_L_of_etchant": {"ωB97M-V": 3.5, "PBE0-D3(BJ)": 3.3, "r²SCAN-D4": 3.5, "LC-ωPBE-D3(BJ)": 2.2, "ωB97M-V in C-PCM": 3.7}, "log10_of_the_dilute_rate_constant_from_the_separate_reactants_by_ωB97M-V_L_per_mol_s": 3.5}, {"celsius": 80, "barrier_by_ωB97M-V_kJ_per_mol": 66.3, "log10_of_the_rate_per_second_with_1_mol_per_L_of_etchant": {"ωB97M-V": 3.1, "PBE0-D3(BJ)": 2.8, "r²SCAN-D4": 4.3, "LC-ωPBE-D3(BJ)": 1.9, "ωB97M-V in C-PCM": 3.2}}], "net_reaction": {"about": "That bond's reaction with the neutral reagent, between separate molecules in the continuum with no explicit water, each at 1 mol/L but for water, which is pure. Against eight measured equilibria, ωB97M-V's net reactions are 28 kJ/mol (109%) too favourable for the four in which HF replaces a borate's OH, and 6 (47%) off on average for the rest. Against the NBS tables (Wagman et al., J. Phys. Chem. Ref. Data 11, Suppl. 2, 1982), ωB97M-V in SMD hydrates a lone HF 14 kJ/mol (43%) too weakly, and a water 4 kJ/mol (16%) too strongly, which by itself makes the side with HF too high.", "smiles": "F + NCCC[Si](O)(O)O[SiH3] >> NCCC[Si](O)(O)F + O[SiH3]", "free_energy_at_25_C_kJ_per_mol": {"ωB97M-V": -34.3, "PBE0-D3(BJ)": -32.6, "r²SCAN-D4": -37.7, "LC-ωPBE-D3(BJ)": -31.2, "CCSD(T)": -32.1, "ωB97M-V in C-PCM": -32.0}, "energy_without_thermal_terms_by_ωB97M-V_kJ_per_mol": -27.2}, "starts_in_the_search": 11828, "series": ["Si(OH)₂R–OSiH₃, in which what changes is the group R on the centre", "Si((CH₂)₃NH₂)(OH)₂–OSiH₃ with each etchant"], "structures_ang": {"the separate cluster": ["N -1.645 1.222 -0.541", "C -1.725 1.026 0.921", "C -0.429 0.479 1.525", "C -0.115 -1.003 1.228", "Si 0.409 -1.446 -0.498", "O 0.758 -3.052 -0.661", "O -0.729 -1.025 -1.596", "O 1.846 -0.723 -0.836", "Si 2.618 0.637 -1.335", "H -0.970 1.961 -0.756", "H -2.544 1.548 -0.900", "H -2.550 0.322 1.120", "H -1.980 1.973 1.430", "H 0.413 1.124 1.210", "H -0.506 0.608 2.617", "H -0.988 -1.626 1.496", "H 0.703 -1.336 1.892", "H 0.031 -3.684 -0.559", "H -1.173 -0.143 -1.300", "H 3.622 0.272 -2.364", "H 3.306 1.265 -0.182", "H 1.648 1.602 -1.910"], "the reactants' complex": ["N -1.831 -1.453 0.479", "C -1.539 -1.393 -0.989", "C -1.435 0.037 -1.514", "C -0.426 0.962 -0.813", "Si 1.381 0.527 -0.851", "O 2.254 1.733 -0.174", "O 1.685 -0.937 -0.167", "O 1.916 0.403 -2.402", "Si 2.158 -0.657 -3.633", "F 0.372 -1.316 2.019", "F 1.609 2.309 2.195", "O 2.531 -0.018 3.147", "O -3.055 0.878 1.656", "O -0.617 1.043 2.857", "H -2.449 -0.674 0.794", "H -0.959 -1.400 1.071", "H -2.357 -1.914 -1.504", "H -0.615 -1.962 -1.156", "H -1.193 -0.045 -2.586", "H -2.439 0.493 -1.463", "H -0.505 1.966 -1.265", "H -0.706 1.107 0.244", "H 2.003 1.994 0.775", "H 1.225 -1.126 0.699", "H 1.121 -1.719 -3.621", "H 2.083 0.091 -4.910", "H 3.496 -1.287 -3.513", "H -2.293 -2.336 0.719", "H 1.809 -0.588 2.806", "H 2.263 0.882 2.838", "H -3.166 1.564 0.980", "H -2.173 1.067 2.072", "H -0.296 0.144 2.609", "H 0.147 1.623 2.602"], "saddle 1": ["N -2.140 -0.008 0.464", "C -1.599 0.326 -0.884", "C -1.121 1.767 -1.009", "C 0.050 2.153 -0.086", "Si 1.612 1.126 -0.240", "O 3.064 1.911 -0.011", "O 1.564 -0.509 0.125", "O 1.718 0.972 -1.914", "Si 1.877 -0.133 -3.100", "F 1.693 1.201 1.972", "F -2.102 -2.623 0.737", "O 0.182 -2.883 -0.607", "O -0.604 0.334 2.840", "O -0.697 -2.456 2.912", "H -1.507 0.256 1.256", "H -2.266 -1.059 0.557", "H -2.398 0.117 -1.608", "H -0.785 -0.381 -1.078", "H -0.831 1.907 -2.062", "H -1.975 2.444 -0.831", "H 0.357 3.185 -0.333", "H -0.281 2.194 0.960", "H 3.202 2.057 0.938", "H 1.596 -0.637 1.086", "H 2.964 -1.105 -2.809", "H 0.616 -0.893 -3.301", "H 2.203 0.575 -4.363", "H -3.039 0.456 0.630", "H 0.653 -2.049 -0.406", "H -0.683 -2.799 -0.133", "H 0.296 0.656 2.560", "H -0.527 -0.642 2.938", "H 0.149 -2.887 2.720", "H -1.240 -2.571 2.080"], "intermediate 1": ["N 0.075 0.977 1.165", "C 1.558 0.990 1.305", "C 2.245 -0.103 0.493", "C 2.217 0.073 -1.044", "Si 0.706 -0.528 -2.015", "O 0.544 -0.043 -3.631", "O -0.419 -1.575 -1.315", "O -0.294 0.901 -1.533", "Si -1.284 1.902 -2.351", "F 1.561 -1.973 -2.565", "F -1.199 -1.133 2.270", "O -1.657 0.049 4.557", "O -2.707 -0.823 0.141", "O 0.002 -3.129 0.952", "H -0.343 1.783 1.642", "H -0.358 0.117 1.586", "H 1.905 1.984 0.987", "H 1.781 0.874 2.375", "H 1.843 -1.085 0.792", "H 3.294 -0.095 0.834", "H 3.090 -0.459 -1.454", "H 2.375 1.140 -1.279", "H 0.956 -0.668 -4.244", "H -1.203 -1.148 -0.907", "H -0.552 2.823 -3.262", "H -2.305 1.178 -3.156", "H -2.007 2.740 -1.355", "H -0.417 -2.455 1.539", "H -2.450 0.588 4.424", "H -1.510 -0.406 3.686", "H -2.215 -0.934 0.997", "H -3.001 0.100 0.141", "H -0.195 1.026 0.150", "H -0.037 -2.686 0.075"], "saddle 2": ["N 0.284 0.789 1.311", "C 1.757 0.924 1.143", "C 2.357 -0.146 0.239", "C 1.980 -0.038 -1.258", "Si 0.483 -0.982 -1.867", "O -0.086 -0.638 -3.386", "O -0.531 -1.766 -0.825", "O -0.758 0.864 -1.229", "Si -0.797 2.373 -1.812", "F 1.278 -2.378 -2.333", "F -0.381 -1.206 2.937", "O -2.803 -0.401 2.602", "O -2.838 -0.403 -0.169", "O 0.162 -3.276 1.419", "H -0.088 1.591 1.831", "H 0.033 -0.069 1.876", "H 1.951 1.925 0.731", "H 2.204 0.874 2.145", "H 2.122 -1.145 0.644", "H 3.449 -0.034 0.337", "H 2.814 -0.451 -1.849", "H 1.908 1.023 -1.543", "H -0.673 0.130 -3.438", "H -1.366 -1.329 -0.536", "H -2.052 3.086 -1.431", "H 0.339 3.213 -1.326", "H -0.729 2.385 -3.307", "H -0.030 -2.537 2.054", "H -2.868 0.461 3.038", "H -1.871 -0.721 2.788", "H -2.828 -0.307 0.812", "H -2.193 0.263 -0.526", "H -0.201 0.781 0.374", "H -0.026 -2.858 0.553"], "the products' complex": ["N -0.644 0.972 0.342", "C -0.452 2.009 -0.706", "C -0.582 1.479 -2.130", "C 0.414 0.375 -2.553", "Si -0.039 -1.407 -2.230", "O -1.652 -1.662 -2.222", "O 0.704 -2.075 -0.952", "O 1.621 -0.517 0.806", "Si 3.069 0.193 0.771", "F 0.455 -2.266 -3.524", "F -2.695 -0.725 -0.120", "O -1.985 -2.356 1.765", "O -0.862 1.441 3.216", "O 0.169 -1.076 2.979", "H -0.784 1.395 1.277", "H 0.217 0.371 0.456", "H 0.540 2.454 -0.544", "H -1.205 2.792 -0.538", "H -0.439 2.355 -2.783", "H -1.620 1.147 -2.300", "H 0.529 0.428 -3.650", "H 1.418 0.584 -2.145", "H -2.138 -1.314 -1.407", "H 1.130 -1.463 -0.239", "H 3.967 -0.276 1.872", "H 3.798 -0.063 -0.509", "H 2.976 1.680 0.913", "H 0.778 -0.895 2.209", "H -1.678 -3.162 1.325", "H -2.278 -1.752 1.025", "H -0.467 0.528 3.228", "H -0.196 2.008 3.632", "H -1.479 0.358 0.161", "H -0.589 -1.560 2.575"]}, "run_times": ["search by a learned potential (OrbMol-v2) plus a model of solvation (34 atoms): 1,185 s on 32 vCPUs (AMD EPYC).", "convergence of saddles, with the descents to their ends, by B3LYP-D4 in C-PCM water, in PySCF, 2 runs (34 atoms): 1,047 to 1,203 s each on 16 vCPUs (AMD EPYC).", "relaxation of the lowest candidates by B3LYP-D4 in C-PCM water, in PySCF, 3 runs (34 atoms): 490 to 816 s each on 16 vCPUs (AMD EPYC, Intel Xeon).", "vibrations by B3LYP-D4 in C-PCM water, in PySCF, 5 runs (34 atoms): 832 to 1,690 s each on 32 vCPUs (AMD EPYC).", "def2-TZVPD single points in PySCF, in four functionals in SMD water, and in ωB97M-V also in C-PCM and a vacuum, 5 runs (34 atoms): 693 to 1,168 s each on 8 vCPUs (AMD EPYC).", "search by a learned potential (OrbMol-v2) plus a model of solvation, 6 runs (12 to 22 atoms): 93 to 347 s each on 16 vCPUs (AMD EPYC, Intel Xeon).", "relaxation of the lowest candidates by B3LYP-D4 in C-PCM water, in PySCF (22 atoms): 221 s on 8 vCPUs (AMD EPYC).", "vibrations by B3LYP-D4 in C-PCM water, in PySCF, 3 runs (18 to 22 atoms): 212 to 344 s each on 16 vCPUs (AMD EPYC, Intel Xeon).", "relaxation of the lowest candidates by B3LYP-D4 in C-PCM water, in PySCF, 8 runs (2 to 18 atoms): 12 to 267 s each on 4 vCPUs (AMD EPYC, Intel Xeon).", "vibrations by B3LYP-D4 in C-PCM water, in PySCF, 5 runs (2 to 12 atoms): 7 to 189 s each on 4 vCPUs (AMD EPYC, Intel Xeon).", "def2-TZVPD single points in PySCF, in four functionals in SMD water, and in ωB97M-V also in C-PCM and a vacuum, 7 runs (2 to 22 atoms): 11 to 472 s each on 4 vCPUs (AMD EPYC, Intel Xeon).", "search by a learned potential (OrbMol-v2) plus a model of solvation, 2 runs (2 to 6 atoms): 11 to 18 s each on 4 vCPUs (AMD EPYC)."]}